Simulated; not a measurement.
{"formula": "CeEu3O6", "space_group": "R-3", "property": "orbital make-up of the electronic states", "method": {"name": "r²SCAN, with Löwdin's projections of the states", "program": "our DFT code", "known_error": "In our tests on 61 crystals, our DFT code and VASP agreed within 0.05 eV on a centre and 1 point on a share nine times in ten, but another choice of orbitals often changes a share by 10 to 60% of itself, and typically moves a centre by 0.1 eV, or by 0.3 for an early metal's d and 0.7 for a metal's p."}, "notes": ["Our DFT code projects the states on free atoms' orbitals, made orthogonal by Löwdin's method, and our own script averages over energy, so counts and shares are approximate.", "A shell's centre is the mean energy of the middle 80% of its filled states, over all its element's atoms, and its marks are the means around their 10% and 90% points. Its count includes its share of the bonds, so a formally empty shell has one too.", "What a shell has below the lowest energy that is counted, as in the 2s bands of N, O and F, is left out, so its count can be short.", "Energies are from the Fermi level, and states are counted down to −12 eV. A shell may have gaps between its marks, so its centre is a mean and needn't be a level. Weight in a distant band can pull a mark far out, and the centre too.", "Densities of states are of both spins, and are converged to about 5%, except beside narrow peaks and in dips. Those at the Fermi level are averaged over about 0.1 eV, so beside a steep edge they take in its tail.", "The rest of the states lies in shells that aren't named, such as most elements' outer s, or in no orbital, as between the atoms. Most metals' empty p shells aren't projected on, so their neighbours' counts and shares take in part of that weight.", "The d shells of Ce and Eu are wide enough to take in part of the neighbours' states, so their weight in the filled states and at the Fermi level can be too high.", "These states are calculated without spin–orbit coupling, which would split Ce 4f and Eu 4f.", "The remaining notes are on the crystal's structure and ground state.", "r²SCAN leaves the 4f electron of trivalent Ce at the Fermi level, which can make an insulator a metal. A partly filled 4f shell has several states in r²SCAN, and a calculation can end in one that is up to 0.1 eV per atom above the lowest. r²SCAN can make the volume of a compound of divalent Eu 5% too small. It also binds trivalent Eu too weakly, by about 0.6 eV for each Eu atom beyond its usual error, in our test against measurement.", "r²SCAN can choose the wrong magnetic order in a metal."], "caution": "The crystal's structure or ground state is in some doubt; see the notes after the results.", "values": {"filled_shells": {"Ce 5d": {"electrons_per_atom": 1.4, "centre_eV": -4.06, "lower_mark_eV": -4.6, "upper_mark_eV": -3.1}, "Ce 4f": {"electrons_per_atom": 0.9, "centre_eV": -2.7, "lower_mark_eV": -3.7, "upper_mark_eV": -1.4}, "Eu 5d": {"electrons_per_atom": 1.1, "centre_eV": -3.61, "lower_mark_eV": -4.5, "upper_mark_eV": -2.6}, "Eu 4f": {"electrons_per_atom": 6.4, "centre_eV": -0.9, "lower_mark_eV": -1.7, "upper_mark_eV": -0.4}, "O 2p": {"electrons_per_atom": 4.8, "centre_eV": -3.28, "lower_mark_eV": -4.3, "upper_mark_eV": -2.3}}, "states_at_the_fermi_level_per_eV_per_atom": 1.13, "mean_states_per_eV_per_atom_in_ranges_from_the_fermi_level": {"−1.5 to 0 eV": 1.27, "−0.3 to 0 eV": 0.35, "0 to 0.3 eV": 0.65, "0 to 1.5 eV": 0.83}, "shares_at_the_fermi_level_percent": {"Eu 4f": 92, "O 2p": 4, "Ce 4f": 2, "Eu 5d": 1, "the rest": 1}, "states_at_the_fermi_level_per_eV_per_atom_of_its_element": {"Ce 5d": 0.045, "Ce 4f": 0.23, "Eu 5d": 0.034, "Eu 4f": 3.46, "O 2p": 0.078}}, "structure": {"cell": {"a": 9.924, "c": 11.652}, "sites": [["Ce", "3a", 0, 0, 0], ["Ce", "3b", 0, 0, 0.5], ["Eu", "18f", 0.0379, 0.2663, 0.2107], ["O", "18f", 0.0265, 0.1842, 0.875], ["O", "18f", 0.029, 0.213, 0.406]], "relaxed_in": "r²SCAN", "starting_structure": "a guess, made by putting other elements into another crystal's structure, and relaxing or resizing it with learned potentials"}, "ground_state": {"method": "r²SCAN", "program": "our DFT code", "energy_above_hull_meV_per_atom": 2, "magnetic_order": "ferromagnetic"}, "notes_on_the_results": {"notes": ["Within 1.5 eV of the Fermi level the density of states, per eV and atom and averaged over about 0.1 eV, is highest (3.27) at −0.70 eV. It stays above half of that from −0.78 to −0.53 eV. Unaveraged, it is under 0.002, as in a gap or a very light band, from about +0.22 to +0.72 eV.", "The remaining notes are on the crystal's structure and ground state.", "Its Eu has a moment of about 6 μB, which marks it as trivalent, or nearly so. The real trivalent ion has no moment in its ground state, since its orbital moment, which is left out here, cancels its spin. r²SCAN also puts its one empty majority-spin 4f level at or just above the Fermi level, which closes any real gap or makes it far too narrow.", "r²SCAN puts europium's filled 4f states too high, which often closes a gap, and then makes its magnetic order unreliable. In that functional the crystal's electrons nearly fill whole bands, so the real one may well be a semiconductor."]}, "run_times": {"this_property": ["Our DFT code, r²SCAN single point with density of states (20 atoms, 5×5×5 k-mesh, 10×10×10 k-mesh for the density of states, spin-polarised): 3.8 min on 16 vCPUs (Intel Xeon)."]}}